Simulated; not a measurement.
{"formula": "K2NaGaP2", "space_group": "Ibam", "property": "orbital make-up of the electronic states", "method": {"name": "r²SCAN+rVV10, with Löwdin's projections of the states", "program": "our DFT code", "known_error": "In our tests on 61 crystals, our DFT code and VASP agreed within 0.05 eV on a centre and 1 point on a share nine times in ten, but another choice of orbitals often changes a share by 10 to 60% of itself, and typically moves a centre by 0.1 eV, or by 0.3 for an early metal's d and 0.7 for a metal's p."}, "notes": ["Our DFT code projects the states on free atoms' orbitals, made orthogonal by Löwdin's method, and our own script averages over energy, so counts and shares are approximate.", "A shell's centre is the mean energy of the middle 80% of its filled states, over all its element's atoms, and its marks are the means around their 10% and 90% points. Its count includes its share of the bonds, so a formally empty shell has one too.", "Energies are from the valence-band top, and states are counted down to −17 eV. A shell may have gaps between its marks, so its centre is a mean and needn't be a level. Weight in a distant band can pull a mark far out, and the centre too.", "The shares of the highest filled and the lowest empty state are means over any states that are degenerate with them. Those within 0.3 eV can differ, since a flatter band nearby can outweigh that state.", "The remaining notes are on the crystal's structure and ground state.", "The gap in r²SCAN+rVV10 is typically 20 to 30% too narrow, by our tests."], "caution": "Some of these results are doubtful; see the notes after them.", "structure": {"cell": {"a": 6.54, "b": 14.387, "c": 6.35}, "sites": [["K", "8j", 0.2407, 0.1741, 0], ["Na", "4a", 0, 0, 0.25], ["Ga", "4b", 0.5, 0, 0.25], ["P", "8j", 0.2, 0.4075, 0]], "relaxed_in": "r²SCAN+rVV10", "starting_structure": "a measured one from the Crystallography Open Database"}, "values": {"filled_shells": {"K 3p": {"electrons_per_atom": 6.0, "centre_eV": -14.46, "lower_mark_eV": -14.6, "upper_mark_eV": -14.3}, "Ga 4s": {"electrons_per_atom": 1.0, "centre_eV": -6.46, "lower_mark_eV": -10.7, "upper_mark_eV": -4.2}, "Ga 4p": {"electrons_per_atom": 2.0, "centre_eV": null, "lower_mark_eV": null, "upper_mark_eV": -1.2}, "P 3p": {"electrons_per_atom": 4.3, "centre_eV": -1.37, "lower_mark_eV": -4.0, "upper_mark_eV": -0.2}}, "shares_within_0.3_eV_of_the_valence_band_top_percent": {"P 3p": 93, "Ga 4p": 1, "the rest": 6}, "shares_within_0.3_eV_of_the_conduction_band_bottom_percent": {"Ga 4s": 29, "P 3p": 23, "Ga 4p": 4, "the rest": 44}, "shares_of_the_highest_filled_state_percent": {"P 3p": 96, "the rest": 4}, "shares_of_the_lowest_empty_state_percent": {"Ga 4s": 28, "P 3p": 16, "Ga 4p": 8, "the rest": 48}}, "ground_state": {"method": "r²SCAN+rVV10", "program": "our DFT code", "energy_above_hull_meV_per_atom": 0, "magnetic_order": "none"}, "notes_on_the_results": {"notes": ["Part of Ga 4p lies far down, among the s bands, which pull its lower mark down to −9.7 eV, and can pull its centre too, which comes out at −4.45 eV, so neither is given as a value.", "The highest energy at which K 3p holds most of the states is −14.31 eV, and the next band begins 3.40 eV above that.", "The rest of the states lies in shells that aren't named, such as most elements' outer s, or in no orbital, as between the atoms. At the conduction-band bottom it is so large that the named shells are a poor description. Most metals' empty p shells aren't projected on, so their neighbours' counts and shares take in part of that weight."]}, "run_times": {"this_property": ["Our DFT code, r²SCAN+rVV10 single point with density of states (12 atoms, 5×5×5 k-mesh, 10×10×10 k-mesh for the density of states): 25 s on 16 vCPUs (AMD EPYC)."]}}